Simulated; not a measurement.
{"formula": "IrZn8", "space_group": "I4/mmm", "property": "electric field gradients and quadrupole couplings", "method": {"name": "r²SCAN", "program": "dft", "known_error": "These runs use's own PAW data, which differ from the ground state's."}, "notes": ["The gradients are for atoms at rest. Vzz is the tensor's principal value of largest size. A coupling is the size of eQVzz/h, for the isotope's tabulated quadrupole moment Q (Stone, IAEA, INDC(NDS)-0833, 2021). A site's number counts its element's sites in the structure's order.", "Spin–orbit coupling is left out, which can move the gradients at and beside Ir. In our tests it moved some heavy elements' by next to nothing, and Bi's in Bi₂Se₃ by over half."], "caution": "Some of these results are doubtful; see the notes after them.", "values": {"sites": {"Ir": {"Vzz_1e21_V_per_m2": 5.24, "asymmetry": 0.0, "Vzz_axis": "along c", "isotope": "191Ir", "quadrupole_coupling_size_MHz": 103, "highest_NQR_line_MHz": 51.7}, "Zn1": {"Vzz_1e21_V_per_m2": 2.53, "asymmetry": 0.15, "isotope": "67Zn", "quadrupole_coupling_size_MHz": 7.47, "highest_NQR_line_MHz": 2.23}, "Zn2": {"Vzz_1e21_V_per_m2": -2.28, "asymmetry": 0.61, "isotope": "67Zn", "quadrupole_coupling_size_MHz": 6.73, "highest_NQR_line_MHz": 1.9}}}, "structure": {"cell": {"a": 8.157, "c": 3.741}, "sites": [["Ir", "2a", 0, 0, 0], ["Zn", "8h", 0.3351, 0.3351, 0], ["Zn", "8i", 0.3322, 0, 0]], "relaxed_in": "r²SCAN", "starting_structure": "a calculated one from the Alexandria database"}, "ground_state": {"method": "r²SCAN", "program": "dft", "energy_above_hull_meV_per_atom": 82, "magnetic_order": "none"}, "notes_on_the_results": {"notes": ["By Löwdin's projections in the DFT code, Ir's d orbitals hold 8.68 electrons, and dxy + dx²−y² − (dxz + dyz)/2 − dz² is +0.02, with z along the axis of Vzz. These counts move charge from anions to cations, so they compare only between sites with like neighbours, and to about 0.03 electron. A positive imbalance makes Vzz more positive, but uneven p orbitals, which aren't counted, often outweigh it.", "The gradient at Ir is less sure than the known error says.", "At Zn1 and Zn2, a coarser mesh of k-points may change the gradient by up to a quarter, or by 0.04 × 10²¹ V/m² where it is small."]}, "run_times": {"this_property": ["r²SCAN single point with electric field gradients (9 atoms, 3,000 k-points): 56 s on 4 vCPUs (Intel Xeon).", "r²SCAN single point with electric field gradients on a coarser k-mesh as a check (9 atoms, 1,536 k-points): 36 s on 4 vCPUs (Intel Xeon).", "r²SCAN single point (9 atoms, 648 k-points): 31 s on 4 vCPUs (Intel Xeon).", "Together these used 8.2 vCPU-minutes."]}}